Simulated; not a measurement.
{"formula": "C12H12F3NO3S", "space_group": "P1", "property": "effective masses", "method": {"name": "r²SCAN+rVV10 without spin–orbit coupling or phonons, as the bare bands' conductivity masses, averaged over each edge's carriers at 300 K", "program": "The DFT code and BoltzTraP2 26.3.1"}, "notes": ["A carrier's mass is the harmonic mean over directions.", "The distance to the next band is the least at one k-point, among the states within 0.1 eV of the edge.", "Values are capped at 50 mₑ. A heavier mass is only rough, and the interpolation's noise can make it far too light.", "Coordinates of k are in the reciprocal axes of the conventional cell.", "The remaining notes are on the crystal's structure and ground state.", "In a crystal of molecules, the gap in r²SCAN+rVV10 was typically 35 to 45% narrower than by G₀W₀ in our tests."], "caution": "The crystal's structure or ground state is in some doubt; see the notes after the results.", "values": {"electron_mass_mₑ": 8.1, "electron_masses_by_direction_mₑ": {"along a": 2.9, "at 18° from the normal to the ab plane": "over 50", "at 19° from the normal to the ac plane": "over 50"}, "electron_density_of_states_mass_mₑ": 10, "effective_density_of_conduction_states_at_300_K_per_cm3": 8.4e+20, "conduction_bottom_at": "zone-boundary point k = (0.5, 0.5, 0.5)", "distance_to_the_next_conduction_band_eV": 0.42, "hole_mass_mₑ": 4.4, "hole_masses_by_direction_mₑ": {"along a": 1.6, "at 2° from the normal to the ab plane": 19, "normal to the ac plane": "over 50"}, "hole_density_of_states_mass_mₑ": 6.4, "effective_density_of_valence_states_at_300_K_per_cm3": 4.1e+20, "valence_top_at": "zone-boundary point k = (0.5, 0.5, 0.5)", "distance_to_the_next_valence_band_eV": 0.11}, "structure": {"cell": {"a": 4.902, "b": 6.372, "c": 10.794, "alpha": 83.55, "beta": 74.28, "gamma": 67.28}, "sites": [["C", "1a", 0, 0, 0], ["C", "1a", 0.0169, 0.1669, 0.0674], ["C", "1a", 0.0834, 0.349, 0.7202], ["C", "1a", 0.1921, 0.3816, 0.4787], ["C", "1a", 0.1466, 0.7701, 0.0236], ["C", "1a", 0.1835, 0.1008, 0.1596], ["C", "1a", 0.3301, 0.311, 0.5927], ["C", "1a", 0.3136, 0.9474, 0.6797], ["C", "1a", 0.3108, 0.7075, 0.117], ["C", "1a", 0.3345, 0.8706, 0.1854], ["C", "1a", 0.5177, 0.0555, 0.5887], ["C", "1a", 0.52, 0.803, 0.2833], ["H", "1a", 0.1601, 0.3964, 0.795], ["H", "1a", 0.1367, 0.6433, 0.9682], ["H", "1a", 0.2018, 0.2293, 0.2112], ["H", "1a", 0.4631, 0.4154, 0.5894], ["H", "1a", 0.3722, 0.8202, 0.3809], ["H", "1a", 0.4253, 0.5284, 0.1356], ["H", "1a", 0.5958, -0.0184, 0.4934], ["H", "1a", 0.7189, 0.0141, 0.6257], ["H", "1a", 0.679, 0.6267, 0.2718], ["H", "1a", 0.6502, 0.9118, 0.2753], ["H", "1a", 0.8632, 0.4782, 0.7143], ["H", "1a", 0.9053, 0.3452, 0.0459], ["O", "1a", 0.3578, 0.7467, 0.6927], ["O", "1a", 0.5755, 0.3062, 0.9051], ["O", "1a", 0.731, 0.8995, 0.8503], ["N", "1a", 0.0613, 0.123, 0.7477], ["S", "1a", 0.8056, 0.0825, 0.8781], ["F", "1a", 0.4104, 0.3428, 0.3668], ["F", "1a", 1.0158, 0.2653, 0.4719], ["F", "1a", 1.015, 0.6037, 0.4796]], "relaxed_in": "r²SCAN+rVV10", "starting_structure": "a measured one from the Crystallography Open Database"}, "ground_state": {"method": "r²SCAN+rVV10", "program": "dft", "energy_above_hull_meV_per_atom": 260, "magnetic_order": "none"}, "notes_on_the_results": {"notes": ["Electrons, whose edge lies at the zone-boundary point k = (0.5, 0.5, 0.5): 2.92 mₑ along a, 52 at 18° from the normal to the ab plane and 120 at 19° from the normal to the ac plane, with a harmonic mean of 8.10. Their density-of-states mass, with all bands and valleys, is 10.4 mₑ. At the edge's own wavevector, the next band lies 0.97 eV higher. Among the states within 0.1 eV of the edge, that vertical distance falls to about 0.42 eV.", "Holes, whose edge lies at the zone-boundary point k = (0.5, 0.5, 0.5): 1.62 mₑ along a, 18.8 at 2° from the normal to the ab plane and 92 normal to the ac plane, with a harmonic mean of 4.40. Their density-of-states mass, with all bands and valleys, is 6.40 mₑ. At the edge's own wavevector, the next band lies 0.35 eV lower. Among the states within 0.1 eV of the edge, that vertical distance falls to about 0.11 eV.", "The remaining notes are on the crystal's structure and ground state.", "The crystal's relaxation moved far from the starting structure.", "Its volume ends 10% smaller than in the measured structure from which it began. The calculation leaves out thermal and zero-point expansion."], "on_the_method": {"known_error": "We have no test on crystals of molecules or on bands as narrow as its electrons' and holes', whose masses depend strongly on the functional, and whose real carriers often hop as small polarons."}}, "run_times": {"this_property": ["r²SCAN+rVV10 single point with band energies, 5 runs (32 atoms, 32 k-points): from 6 s (bands at 1 k-point) to 54 s (bands at 320 k-points) on 16 vCPUs (AMD EPYC), summing to 2.5 min.", "BoltzTraP2, band interpolation and Boltzmann transport (32 atoms, 4 bands, 352 irreducible k-points): 3 s on 4 vCPUs (AMD EPYC).", "Together these used 41 vCPU-minutes."]}}